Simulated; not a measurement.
{"formula": "YNiAl4", "space_group": "Pmma", "property": "optical response and colour of a metal", "method": {"name": "r²SCAN", "program": "dft", "known_error": "In our tests on 21 metals, its reflectance near 633 nm missed the measured one by 4 percentage points in the median, but by 19 to 28 in copper, TiN and AuAl₂, and in an earlier test by 38 in VN."}, "notes": ["The spectrum is that of independent particles, without local fields or spin–orbit coupling. The free electrons' damping isn't calculated, but taken as 0.1 eV. The transitions between bands are smeared by 0.1 eV, and their lifetimes, which would smooth peaks and dips, are left out.", "A reflectance is a flat surface's at normal incidence, and the colour is that of its mirror reflection in daylight. They and ε are means over polarisations. The film is free-standing and has that mean ε, and the sunlight is AM1.5G. The sphere is far smaller than the wavelength, and a value for a range is a mean over photon energy.", "The lowest plasmon is taken as the first energy at which ε₁ rises through zero with an ε₂ under 2, or under 5 if that zero is sharp. The strongest peak of energy loss can lie far higher. Over 8 eV ε₁ often grazes zero, so the plasmon can be many eV wide, and another zero could have counted. Its energy hasn't been tested against measurement."], "structure": {"cell": {"a": 7.658, "b": 3.946, "c": 6.76}, "sites": [["Y", "2e", 0.25, 0, 0.3755], ["Ni", "2e", 0.25, 0, 0.8119], ["Al", "2a", 0, 0, 0], ["Al", "2f", 0.25, 0.5, 0.0428], ["Al", "4j", 0.0711, 0.5, 0.6888]], "relaxed_in": "r²SCAN", "starting_structure": "a calculated one from the Alexandria database"}, "values": {"unscreened_plasma_energy_of_free_electrons_eV": 3.32, "least_unscreened_plasma_energy_over_polarisations_eV": 3.0, "polarisation_of_plasmon_and_onset": "along b", "lowest_plasmon_eV": 15.42, "interband_onset_eV": null, "reflectance_percent": {"450 nm": 58, "550 nm": 61, "633 nm": 62, "650 nm": 62}, "permittivity_at_633_nm": {"ε1": -1.2, "ε2": 33}, "interband_ε2": {"0.5 eV": 45, "0.75 eV": 26, "1 eV": 27, "1.25 eV": 36, "1.5 eV": 39, "2 eV": 32, "3 eV": 19, "5 eV": 7.8}, "plasmonic_quality_−ε1/ε2_at_633_nm": 0.04, "colour_CIELAB": {"L*": 82, "a*": -1, "b*": 3, "C*": 3}, "sunlight_absorbed_by_an_opaque_piece_percent": 40, "daylight_through_a_10_nm_film_percent": 15, "width_of_hyperbolic_range_eV": 0.0, "absorption_of_a_small_sphere_in_water_um2_per_um3": {"400 to 700 nm": 11, "700 to 1350 nm": 3.3}, "mean_interband_ε2_from_800_to_2500_nm": 33}, "ground_state": {"method": "r²SCAN", "program": "dft", "energy_above_hull_meV_per_atom": 64, "magnetic_order": "none"}, "notes_on_the_results": {"notes": ["The free electrons' plasma energy is 3.32 eV (3.4 along a, 3.5 along b and 3.0 along c). The plasmon is given for light polarised along b, where the crystal conducts best. That polarisation's ε₁ first rises through zero at 0.78 eV, but with an ε₂ of 27 that is too damped to count as a plasmon. The lowest zero that is sharp, or has little loss, is the plasmon at 15.42 eV.", "Up to 8 eV, the mean ε₂ of the transitions between bands has a local peak of 40 at 1.5 eV. For light polarised along b, the ε₂ of the transitions between bands is already over 1 at 0.3 eV, the lowest energy that is looked at, so no onset is given. A clear window, in which it stays under 1 just above the plasmon, is looked for only where the plasmon lies under 5 eV.", "At 633 nm, by axis, ε is −1.6 + 36i along a, 2.7 + 27i along b and −4.6 + 35i along c. Depending on the polarisation, it reflects 63% along a, 57% along b and 64% along c, a contrast of 8 points by the unrounded values.", "The absorption of a small sphere of it in water has no strong, clear peak between 0.5 and 5 eV, but rises to 61 μm² per μm³ by 5 eV. The sphere's plasmon needs ε₁ near −3.5 and a small ε₂.", "From 1.80 eV to 2.35 eV, ε₁ is negative for one polarisation and positive for another, and that is the widest of several such stretches. But to count as hyperbolic it has to be larger in size than ε₂ in both, and no such range is 0.05 eV wide. Within that stretch it comes nearest at 2.16 eV, where ε is −6.5 + 34i along a, 3.1 + 25i along b and −5.6 + 28i along c.", "The remaining notes are on the crystal's structure and ground state.", "The crystal lies 64 meV per atom above another structure of this formula, one from the Materials Project in space group Cmcm."]}, "run_times": {"this_property": ["r²SCAN single point with independent-particle optics (12 atoms, 320 k-points, 160-point k-mesh for the optics, 125 bands, k·p interpolation between the k-points): 2.2 min on 4 vCPUs (Intel Xeon)."]}}